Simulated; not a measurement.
{"formula": "K3ZnCl5", "space_group": "I4/mcm", "property": "relaxed structure and formation energy", "method": {"name": "r²SCAN+rVV10", "program": "dft"}, "notes": ["A learned potential took the relaxation's first steps, and DFT finished it. No distortion of lower symmetry was looked for, except any that an order of spins or orbitals brings, so the crystal may be unstable against one.", "The hull is built from a list of measured and predicted phases of these elements, in the same method. Most of those were relaxed by a learned potential and then loosely by DFT, which in a few left the potential's cell as it was.", "A label such as K1 counts that element's sites, in the structure's order.", "The formation energy is relative to bcc K, hcp Zn and Cl₂ molecules.", "Our list of phases has no other structure of this formula, so none was compared.", "The gap of a halide in r²SCAN+rVV10 is typically 25 to 35% too narrow, by our tests."], "values": {"formation_energy_eV_per_atom": -2.038, "energy_above_hull_meV_per_atom": 0, "cohesive_energy_eV_per_atom": 3.26, "band_gap_eV": 4.9, "gap_is_direct": false, "least_direct_gap_eV": 5.03, "density_g_per_cm3": 2.5, "volume_Å3_per_atom": 26.57, "magnetic_order": "none", "dimensions_of_bonding": 3, "is_polar": false, "nearest_neighbours_Å": {"Zn–Cl": 2.25, "K–Cl": 3.06}, "neighbours": {"K1": "10 Cl (8 at 3.45 and 2 at 3.46 Å)", "K2": "8 Cl (2 at 3.06, 2 at 3.13 and 4 at 3.30 Å)", "Zn": "4 Cl at 2.25 Å [ZnCl₄ tetrahedron, angles 104 to 112°]", "Cl1": "6 K (4 at 3.13 and 2 at 3.46 Å)", "Cl2": "1 Zn at 2.25 Å and 5 K (1 at 3.06, 2 at 3.30 and 2 at 3.45 Å)"}, "shortest_distances_of_other_pairs_Å": {"K–K": 3.72, "K–Zn": 3.93}, "lowest_mixture_of_other_formulas": [{"formula": "K2ZnCl4", "space_group": "Pna2_1", "share_of_atoms": 0.778, "formation_energy_eV_per_atom": -1.967}, {"formula": "KCl", "space_group": "Fm-3m", "share_of_atoms": 0.222, "formation_energy_eV_per_atom": -2.288, "structure_is_from": "the Materials Project"}], "energy_above_that_mixture_meV_per_atom": 0}, "structure": {"cell": {"a": 8.308, "c": 13.858}, "sites": [["K", "4a", 0, 0, 0.25], ["K", "8h", 0.1583, 0.6583, 0], ["Zn", "4b", 0, 0.5, 0.25], ["Cl", "4c", 0, 0, 0], ["Cl", "16l", 0.1507, 0.6507, 0.3501]], "relaxed_in": "r²SCAN+rVV10", "before_relaxation": {"source": "a calculated one from the Alexandria database", "space_group": "I4/mcm", "cell": {"a": 8.629, "c": 14.174}, "sites": [["K", "4a", 0, 0, 0.25], ["K", "8h", 0.1646, 0.6646, 0], ["Zn", "4b", 0, 0.5, 0.25], ["Cl", "4c", 0, 0, 0], ["Cl", "16l", 0.1466, 0.6466, 0.3494]]}}, "notes_on_the_results": {"notes": ["The relaxed crystal is itself among the listed phases, one built by analogy with a form of Cs₃ZnCl₅.", "No moments survive from a start with parallel spins.", "The band gap is indirect, from the zone-boundary point k = (0, 0, 1) to Γ. The least direct gap lies at Γ. Here k is in the reciprocal axes of the conventional cell."], "on_the_method": {"known_error": "On compounds with a large volume per atom in our tests, it missed measured formation enthalpies by 0.06 eV per atom and volumes by 1.7% on average. Its competing phases and elements may have used any of our builds. Put on one zero, their energies agreed within 0.13 meV per atom in nine of ten, but about one magnetic run in fifty ended in another state."}}, "run_times": {"relaxation_and_ground_state": ["The learned potential PET-MAD, first guess at the structure, which DFT may not use (18 atoms): 14 s on 4 vCPUs (Intel Xeon).", "r²SCAN+rVV10 single point (18 atoms, 3×3×3 k-mesh, spin-polarised): 27 s on 4 vCPUs (Intel Xeon).", "r²SCAN+rVV10 single point (18 atoms, 5×5×5 k-mesh): 7 s on 16 vCPUs (Intel Xeon).", "r²SCAN+rVV10 relaxation (18 atoms, 3×3×3 k-mesh, 5 steps): 10 s on 16 vCPUs (Intel Xeon).", "r²SCAN+rVV10 single point with band energies (18 atoms, 3×3×3 k-mesh, bands at 37 k-points): 8 s on 16 vCPUs (Intel Xeon).", "r²SCAN+rVV10 single point with band energies, 2 runs (18 atoms, 3×3×3 k-mesh): 8 s (bands at 6 k-points) and 9 s (bands at 12 k-points) on 4 vCPUs (AMD EPYC).", "Together these used 11 vCPU-minutes."]}}